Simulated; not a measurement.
{"formula": "La2IrZn3Ga4", "space_group": "P-4m2", "property": "optical response and colour of a metal", "method": {"name": "r²SCAN", "program": "dft", "known_error": "In our tests on 21 metals, its reflectance near 633 nm missed the measured one by 4 percentage points in the median, but by 19 to 28 in copper, TiN and AuAl₂, and in an earlier test by 38 in VN."}, "notes": ["The spectrum is that of independent particles, without local fields or spin–orbit coupling. The free electrons' damping isn't calculated, but taken as 0.1 eV. The transitions between bands are smeared by 0.1 eV, and their lifetimes, which would smooth peaks and dips, are left out.", "A reflectance is a flat surface's at normal incidence, and the colour is that of its mirror reflection in daylight. They and ε are means over polarisations. The film is free-standing and has that mean ε, and the sunlight is AM1.5G. The sphere is far smaller than the wavelength, and a value for a range is a mean over photon energy.", "r²SCAN misplaces the f levels of La, so the transitions from or to them are unreliable.", "The lowest plasmon is taken as the first energy at which ε₁ rises through zero with an ε₂ under 2, or under 5 if that zero is sharp. The strongest peak of energy loss can lie far higher. Over 8 eV ε₁ often grazes zero, so the plasmon can be many eV wide, and another zero could have counted. Its energy hasn't been tested against measurement."], "structure": {"cell": {"a": 4.277, "c": 10.544}, "sites": [["La", "2g", 0, 0.5, 0.2462], ["Ir", "1a", 0, 0, 0], ["Zn", "1b", 0.5, 0.5, 0], ["Zn", "2g", 0, 0.5, 0.6342], ["Ga", "1c", 0.5, 0.5, 0.5], ["Ga", "1d", 0, 0, 0.5], ["Ga", "2g", 0, 0.5, 0.8726]], "relaxed_in": "r²SCAN", "starting_structure": "a calculated one from the Alexandria database"}, "values": {"unscreened_plasma_energy_of_free_electrons_eV": 4.3, "least_unscreened_plasma_energy_over_polarisations_eV": 4.06, "polarisation_of_plasmon_and_onset": "none, as they are those of the mean ε", "lowest_plasmon_eV": 13.55, "interband_onset_eV": null, "reflectance_percent": {"450 nm": 53, "550 nm": 55, "633 nm": 60, "650 nm": 60}, "permittivity_at_633_nm": {"ε1": -6.7, "ε2": 21}, "interband_ε2": {"0.5 eV": 61, "0.75 eV": 39, "1 eV": 35, "1.25 eV": 27, "1.5 eV": 27, "2 eV": 19, "3 eV": 12, "5 eV": 8.8}, "plasmonic_quality_−ε1/ε2_at_633_nm": 0.32, "colour_CIELAB": {"L*": 80, "a*": 0, "b*": 4, "C*": 4}, "sunlight_absorbed_by_an_opaque_piece_percent": 39, "daylight_through_a_10_nm_film_percent": 24, "width_of_hyperbolic_range_eV": 0.0, "absorption_of_a_small_sphere_in_water_um2_per_um3": {"400 to 700 nm": 17, "700 to 1350 nm": 5.3}, "mean_interband_ε2_from_800_to_2500_nm": 34}, "ground_state": {"method": "r²SCAN", "program": "dft", "energy_above_hull_meV_per_atom": 68, "magnetic_order": "none"}, "notes_on_the_results": {"notes": ["The free electrons' plasma energy is 4.30 eV (4.4 across c and 4.1 along c). The mean ε₁ first rises through zero at 1.44 eV, but with an ε₂ of 26 that is too damped to count as a plasmon. The lowest zero that is sharp, or has little loss, is the plasmon at 13.55 eV.", "The mean ε₂ of the transitions between bands is already over 1 at 0.3 eV, the lowest energy that is looked at, so no onset is given. A clear window, in which it stays under 1 just above the plasmon, is looked for only where the plasmon lies under 5 eV.", "At 633 nm, by axis, ε is −10 + 24i across c and 0.75 + 14i along c. Depending on the polarisation, it reflects 66% across c and 47% along c, a contrast of 19 points.", "The absorption of a small sphere of it in water has no strong, clear peak between 0.5 and 5 eV, but rises to 61 μm² per μm³ by 5 eV. The sphere's plasmon needs ε₁ near −3.5 and a small ε₂.", "From 1.81 eV to 3.86 eV, ε₁ is negative for one polarisation and positive for another, and that is the widest of several such stretches. But to count as hyperbolic it has to be larger in size than ε₂ in both, and no such range is 0.05 eV wide. Within that stretch it comes nearest at 3.03 eV, where ε is −2.5 + 12i across c and 2.6 + 12i along c."]}, "run_times": {"this_property": ["r²SCAN single point with independent-particle optics (10 atoms, 294 k-points, 147-point k-mesh for the optics, 150 bands, k·p interpolation between the k-points): 98 s on 4 vCPUs (AMD EPYC)."]}}